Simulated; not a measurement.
{"formula": "BaSnS2", "space_group": "P2_1/c", "property": "surface energy and band edges", "of": {"face": "(0 0 1)", "termination": "S, with Sn at 0.57 Å beneath it as cut"}, "method": {"name": "r²SCAN+rVV10 on a slab, with HSE06 for the band edges that are marked so", "program": "dft", "known_error": "In our tests on ten faces, ionisation energies were on average 0.4 eV off in HSE06 and 0.8 in r²SCAN, and up to 1.1 and 1.7 too low (MgO), and seven faces' affinities 0.3 and 0.4 eV off on average, and up to 0.9 and 1.2; the surface energy is untested."}, "notes": ["The band edges are the crystal's own, and leave out the face's states in the gap.", "The cut breaks 5.4 Ba–S (3.15 to 3.16 Å) and 2.7 Sn–S (2.61 Å) bonds per nm², for the two new faces together.", "The slab is bare and stoichiometric. A learned potential (PET-OMat) chose its cut and starting positions, from which r²SCAN+rVV10 relaxed it, with its middle held. A reconstruction may have been missed.", "The values leave out spin–orbit coupling.", "The remaining notes are on the crystal's structure and ground state.", "The gap in r²SCAN+rVV10 is typically 20 to 30% too narrow, by our tests."], "values": {"surface_energy_J_per_m2": 0.51, "ionisation_energy_eV": 4.45, "electron_affinity_eV": 2.44, "ionisation_energy_hse06_eV": 4.61, "electron_affinity_hse06_eV": 2.23, "gap_at_face_eV": 1.32, "filled_surface_states_above_valence_top_eV": 0.26, "empty_surface_states_below_conduction_bottom_eV": 0.44, "tensile_surface_stress_averaged_over_directions_N_per_m": 0.2, "outer_atoms_move_out_from_slab_middle_A": {"S": -0.35}}, "structure": {"cell": {"a": 6.102, "b": 12.155, "c": 6.262, "beta": 97.26}, "sites": [["Ba", "4e", 0.063, 0.1188, 0.2594], ["Sn", "4e", 0.4527, 0.6317, 0.6979], ["S", "4e", 0.1311, 0.125, 0.7669], ["S", "4e", 0.4221, 0.6605, 0.1061]], "relaxed_in": "r²SCAN+rVV10", "starting_structure": "a measured one from the Crystallography Open Database", "slab": {"atoms": 48, "thickness_A": 18.6, "surface_cell": {"a": 6.1, "b": 12.15, "gamma": 90.0}}}, "ground_state": {"method": "r²SCAN+rVV10", "program": "dft", "energy_above_hull_meV_per_atom": 0, "magnetic_order": "none"}, "run_times": {"this_property": ["The learned potential PET-OMat, first guess at the structure, which DFT may not use (16 atoms): 7 s on 4 vCPUs (Intel Xeon).", "The learned potential PET-OMat, screening and relaxations of candidate slabs, 3 runs (at most 128 atoms): from 67 s (1 face) to 4.4 min (14 faces) on 16 vCPUs (AMD EPYC), summing to 6.7 min.", "r²SCAN+rVV10 relaxation in a fixed cell, 7 runs (cell with vacuum): from 7 s (16 atoms, 9 k-points, 7 steps) to 34 s (48 atoms, 6 k-points, 6 steps) on 16 vCPUs, summing to 2.4 min.", "r²SCAN+rVV10 single point, 7 runs (cell with vacuum): from 5 s (16 atoms, 16 k-points) to 34 s (48 atoms, 8 k-points) on 16 vCPUs, summing to 2.3 min.", "r²SCAN+rVV10 single point, 6 runs: from 11 s (16 atoms, 4 k-points, cell with vacuum) to 28 s (16 atoms, 32 k-points) on 4 vCPUs, summing to 1.8 min.", "r²SCAN+rVV10 single point with band energies, 3 runs (cell with vacuum): from 32 s (32 atoms, 16 k-points, bands at 20 k-points) to 56 s (48 atoms, 8 k-points, bands at 14 k-points) on 16 vCPUs, summing to 2.1 min.", "r²SCAN+rVV10 single point with band energies, 2 runs (16 atoms, bands at 1 k-point): 9 s (20 k-points) and 10 s (18 k-points) on 4 vCPUs (AMD EPYC).", "HSE06 single point with band energies (16 atoms, 20 k-points, bands at 4 k-points): 26 s on 16 vCPUs (AMD EPYC).", "HSE06 single point, 3 runs (cell with vacuum): from 7 s (16 atoms, 4 k-points) to 33 s (32 atoms, 2 k-points) on 16 vCPUs, summing to 55 s.", "Together these used 4.1 vCPU-hours.", "These runs were for 4 cuts of its faces together."]}}